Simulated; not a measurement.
{"formula": "CaCN2", "space_group": "R-3m", "property": "effective masses", "method": {"name": "r²SCAN without spin–orbit coupling or phonons, as the bare bands' conductivity masses, averaged over each edge's carriers at 300 K", "program": "The DFT code and BoltzTraP2 26.3.1", "known_error": "In our tests against HSE06 with spin–orbit coupling, r²SCAN's mean masses were 8% off for the electrons of 12 semiconductors and 13% off for the holes of nine, which were mostly too light."}, "notes": ["A carrier's mass is the harmonic mean over directions.", "The distance to the next band is the least at one k-point, among the states within 0.1 eV of the edge.", "Coordinates of k are in the reciprocal axes of the conventional cell.", "The remaining notes are on the crystal's structure and ground state.", "The gap in r²SCAN is typically 20 to 30% too narrow, by our tests."], "structure": {"cell": {"a": 3.683, "c": 14.795}, "sites": [["Ca", "3a", 0, 0, 0], ["C", "3b", 0, 0, 0.5], ["N", "6c", 0, 0, 0.417]], "relaxed_in": "r²SCAN", "starting_structure": "a measured one from the Crystallography Open Database"}, "values": {"electron_mass_mₑ": 0.61, "electron_masses_by_direction_mₑ": {"in the ab plane": 0.51, "along c": 0.98}, "electron_density_of_states_mass_mₑ": 0.63, "effective_density_of_conduction_states_at_300_K_per_cm3": 1.2e+19, "conduction_bottom_at": "Γ", "distance_to_the_next_conduction_band_eV": 2.44, "hole_mass_mₑ": 1.1, "hole_masses_by_direction_mₑ": {"in the ab plane": 1.7, "along c": 0.6}, "hole_density_of_states_mass_mₑ": 2.0, "effective_density_of_valence_states_at_300_K_per_cm3": 6.8e+19, "valence_top_at": "zone-boundary point k = (0, 0, 1.5)", "distance_to_the_next_valence_band_eV": 0.0}, "ground_state": {"method": "r²SCAN", "program": "dft", "energy_above_hull_meV_per_atom": 0, "magnetic_order": "none"}, "notes_on_the_results": {"notes": ["Two bands meet at the valence top."]}, "run_times": {"this_property": ["r²SCAN single point with band energies, 5 runs (4 atoms, 196 k-points): from 5 s (bands at 133 k-points) to 7 s (bands at 320 k-points) on 4 vCPUs (Intel Xeon), summing to 28 s.", "BoltzTraP2, band interpolation and Boltzmann transport (4 atoms, 3 bands, 443 irreducible k-points): 15 s on 4 vCPUs (AMD EPYC).", "Together these used 2.9 vCPU-minutes."]}}